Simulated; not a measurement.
{"formula": "Pu2Ni17", "space_group": "P6_3/mmc", "property": "Bader charges", "method": {"name": "r²SCAN, with Bader's analysis of the density", "program": "our DFT code", "known_error": "In our tests on over 100 crystals, our DFT code's and VASP's mean charges of an element differed by 0.01 e in the median, and by about 0.3 e at most, in perchlorates, where our DFT code's match a calculation with all the electrons."}, "notes": ["Sites are numbered by element in the order of the structure's list, and are given only where an element's atoms differ by 0.05 e or more.", "A Bader charge is not an oxidation state: in a salt it's usually smaller, and in an alloy it also counts how the atoms share the space.", "Our own script averages the atoms' charges, and gives any maximum of the density on a bond between two like atoms of a non-metal or metalloid to those atoms.", "Electrons between the atoms, as in an electride, count as an atom's unless the density has a maximum there.", "The values leave out spin–orbit coupling.", "The remaining notes are on the crystal's structure and ground state.", "A partly filled 5f shell has several states in r²SCAN, and a calculation can end in one that is up to 0.1 eV per atom above the lowest, with another gap and another ranking of the magnetic orders. In our tests, r²SCAN's volumes for metals with moments on plutonium ran from 6% too small to 10% too large.", "The ground state's moments on plutonium are the spins alone, without the orbital moments that spin–orbit coupling brings. The real moments on plutonium, and their order, may be quite different, and in many such metals they vanish.", "DFT can miss strong correlation in the 5f bands of plutonium, so the real states at the Fermi level may be quite different.", "r²SCAN can give a metal moments that are too large, or that the real one lacks, and can choose the wrong order."], "values": {"mean_charges_e": {"Pu": 1.4, "Ni": -0.16}, "charges_of_unlike_sites_e": {"Ni1": -0.02, "Ni2": -0.17, "Ni3": -0.16, "Ni4": -0.21}, "mean_basin_volumes_Å3": {"Pu": 18.4, "Ni": 11.6}}, "structure": {"cell": {"a": 8.237, "c": 7.948}, "sites": [["Pu", "2b", 0, 0, 0.25], ["Pu", "2c", "1/3", "2/3", 0.25], ["Ni", "4f", "1/3", "2/3", 0.6029], ["Ni", "6g", 0.5, 0, 0], ["Ni", "12j", 0.3698, 0.0425, 0.25], ["Ni", "12k", 0.1658, 0.3316, 0.0199]], "relaxed_in": "r²SCAN", "starting_structure": "a calculated one from the Materials Project"}, "ground_state": {"method": "r²SCAN", "program": "our DFT code", "energy_above_hull_meV_per_atom": 32, "magnetic_order": "ferrimagnetic"}, "run_times": {"this_property": ["Our DFT code, r²SCAN single point with Bader charges (38 atoms, 252 k-points, spin-polarised): 5.2 min on 16 vCPUs (Intel Xeon)."]}}